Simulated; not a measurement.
{"formula": "Sr2YPtO6", "space_group": "Fm-3m", "property": "plasma frequency and Fermi velocity", "method": {"name": "r²SCAN", "program": "Our DFT code and BoltzTraP2 26.3.1", "known_error": "In our tests on 28 metals, its plasma frequencies missed the measured ones by 13% in the median and were mostly too high, most of all in the magnets Fe and FeSn, at 1.7 and 2.6 times the measured."}, "notes": ["BoltzTraP2 interpolated the bands from 145 irreducible k-points. The sums over the Fermi surface are at 300 K, without spin–orbit coupling. The plasma frequency is Drude's, unscreened. All electrons are taken to have one mean free path λ, which isn't calculated. Correlations that make electrons heavier are left out.", "These are the figures of the magnetic order that is given, and can change much with that order.", "The remaining notes are on the crystal's structure and ground state.", "Without a U, r²SCAN can turn an insulating oxide or halide with moments into a metal.", "The magnetic orders were compared without spin–orbit coupling, which is strong on Pt, and can change which is lowest.", "r²SCAN can give a metal moments that are too large, or that the real one lacks, and can choose the wrong order."], "caution": "The crystal's structure or ground state is in some doubt; see the notes after the results.", "values": {"plasma_frequency_eV": 1.95, "rms_fermi_velocity_1e5_m_per_s": 2.45, "resistivity_times_mean_free_path_1e-16_ohm_m2": 32.9, "spin_polarisation_of_current_percent": -98}, "structure": {"cell": {"a": 8.238}, "sites": [["Sr", "8c", 0.25, 0.25, 0.25], ["Y", "4a", 0, 0, 0], ["Pt", "4b", 0.5, 0.5, 0.5], ["O", "24e", 0.263, 0, 0]], "relaxed_in": "r²SCAN", "starting_structure": "a calculated one from the Alexandria database"}, "ground_state": {"method": "r²SCAN", "program": "our DFT code", "energy_above_hull_meV_per_atom": 33, "magnetic_order": "ferromagnetic"}, "repeats": [{"of": "a sum over the Fermi surface", "report": ["Fermi surface at 300 K, on the structure that our DFT code relaxed, by BoltzTraP2 on VASP's bands in r²SCAN without spin–orbit coupling.", "The plasma frequency is 1.96 eV in all directions. The root-mean-square velocity is 2.45 × 10⁵ m/s.", "With one mean free path for all electrons, the resistivity times that path is 32.8 × 10⁻¹⁶ Ω m² in all directions.", "The mean plasma frequency is 0.18 eV for the majority spin and 1.95 eV for the minority spin, which add in squares. In this sum the two have 0.03 and 0.31 states per eV and atom, with root-mean-square velocities of 0.82 and 2.54 × 10⁵ m/s. With one relaxation time, the current's spin polarisation is 98%, in favour of the minority spin.", "Each run chooses its own uniform k-mesh, which here has 4,096 points, so part of any difference from another run may be the mesh's."], "run_times": {"this_calculation": ["BoltzTraP2, band interpolation and Boltzmann transport, 3 runs (10 atoms, 5 bands): from 3 s (29 irreducible k-points) to 4 s (145 irreducible k-points) on 4 vCPUs (Intel Xeon), summing to 11 s."]}}], "notes_on_the_results": {"notes": ["The mean plasma frequency is 0.18 eV for the majority spin and 1.94 eV for the minority spin, which add in squares. In these sums the two spins have 0.02 and 0.32 states per eV and atom, with root-mean-square velocities of 0.82 and 2.53 × 10⁵ m/s. With one relaxation time, the current's spin polarisation is 98%, in favour of the minority spin.", "The remaining notes are on the crystal's structure and ground state.", "The crystal lies 33 meV per atom above another structure of this formula, one from Alexandria in space group P2_1/c.", "The Pt ions lie on a symmetry axis and, by a rough count from the net moment, may have their d level partly filled. Uniform strains that split it led to no clearly lower state, but no run started from a Jahn–Teller distortion that alternates from ion to ion. So r²SCAN could have missed a gap that needs such a distortion, or an order of the orbitals or charges.", "Spin–orbit coupling takes the ground state's largest spin moment from 0.35 to 0.06 μB."]}, "run_times": {"this_property": ["Our DFT code, r²SCAN single point with band energies (10 atoms, 9×9×9 k-mesh, bands at 29 k-points, spin-polarised): 15 s on 4 vCPUs (Intel Xeon).", "Our DFT code, r²SCAN single point with band energies, 4 runs (10 atoms, 9×9×9 k-mesh, spin-polarised): from 10 s (bands at 56 k-points) to 38 s (bands at 320 k-points) on 16 vCPUs (Intel Xeon), summing to 84 s.", "BoltzTraP2, band interpolation and Boltzmann transport, 3 runs (10 atoms, 5 bands): from 4 s (29 irreducible k-points) to 4 s (145 irreducible k-points) on 4 vCPUs (Intel Xeon), summing to 12 s.", "Together these used 24 vCPU-minutes."]}}